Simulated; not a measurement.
{"formula": "C12H15Cl2O4P", "space_group": "P2_1", "property": "band gap", "method": {"name": "HSE06, without phonons or spin–orbit coupling, but for the values that name the coupling", "program": "dft", "known_error": "In our tests on crystals of molecules or rare-gas atoms, HSE06's gap was 2 to 4.6 eV narrower than our G₀W₀'s and 3.8 narrower than one measured band gap, though 0.3 above one edge of absorption."}, "notes": ["Coordinates of k are in the reciprocal axes of the conventional cell."], "structure": {"cell": {"a": 6.932, "b": 9.623, "c": 10.419, "beta": 93.49}, "sites": [["C", "2a", 0.0147, 0, 0.3819], ["C", "2a", 0.0355, 0.5859, 0.7358], ["C", "2a", 0.0692, 0.2376, 0.0953], ["C", "2a", 0.1069, 0.1644, 0.2087], ["C", "2a", 0.1146, 0.7305, 0.9655], ["C", "2a", 0.2201, 0.5862, 0.7971], ["C", "2a", 0.2287, 0.9336, 0.6846], ["C", "2a", 0.2609, 0.6552, 0.9127], ["C", "2a", 0.311, 0.1395, 0.8234], ["C", "2a", 0.3736, 0.0502, 0.712], ["C", "2a", 0.3909, 0.1369, 0.5908], ["C", "2a", 0.4305, 0.4826, 0.2533], ["H", "2a", 0.0955, 0.4193, 0.6096], ["H", "2a", 0.18, 0.2993, 0.0537], ["H", "2a", 0.1891, 0.8412, 0.4015], ["H", "2a", 0.1722, 0.1902, 0.8006], ["H", "2a", 0.2046, 0.8768, 0.7724], ["H", "2a", 0.2509, 0.1656, 0.2553], ["H", "2a", 0.2765, 0.8614, 0.6123], ["H", "2a", 0.2956, 0.0749, 0.9086], ["H", "2a", 0.3192, 0.5611, 0.2327], ["H", "2a", 0.4047, 0.6518, 0.9591], ["H", "2a", 0.383, 0.4175, 0.3314], ["H", "2a", 0.418, 0.2204, 0.8465], ["H", "2a", 0.4514, 0.0767, 0.5144], ["H", "2a", 0.4409, 0.4177, 0.1678], ["H", "2a", 0.4799, 0.2287, 0.6103], ["P", "2a", 0.0144, 0.0988, 0.5316], ["O", "2a", 0.0388, 0.9868, 0.6419], ["O", "2a", 0.1622, 0.683, 0.4582], ["O", "2a", 0.2012, 0.9399, 0.3767], ["O", "2a", 0.2031, 0.1911, 0.5415], ["Cl", "2a", 0.1657, 0.8213, 0.107], ["Cl", "2a", 0.411, 0.5024, 0.7298]], "relaxed_in": "r²SCAN+rVV10", "starting_structure": "a measured one from the Crystallography Open Database"}, "values": {"band_gap_eV": 5.14, "gap_type": "indirect, but nearly direct", "valence_top_at": "zone-boundary point k = (0.5, 0, −0.5)", "conduction_bottom_at": "Γ", "least_direct_gap_eV": 5.16, "least_direct_gap_at": "Γ", "band_gap_with_spin_orbit_eV": 5.14}, "ground_state": {"method": "r²SCAN+rVV10", "program": "dft", "energy_above_hull_meV_per_atom": 179, "band_gap_eV": 4.25, "magnetic_order": "none"}, "notes_on_the_results": {"notes": ["Spin–orbit coupling doesn't change the gap in r²SCAN on this structure, and so is taken not to change HSE06's.", "The remaining notes are on the crystal's structure and ground state.", "Its volume ends 7% smaller than in the measured structure from which it began. The calculation leaves out thermal and zero-point expansion."]}, "run_times": {"this_property": ["HSE06 single point with band energies (68 atoms, 12 k-points, bands at 7 k-points): 66 s on 32 vCPUs (Intel Xeon).", "r²SCAN single point, 2 runs (68 atoms): 10 s (16 k-points) and 27 s (60 k-points) on 16 vCPUs (AMD EPYC).", "r²SCAN single point with band energies, 2 runs (68 atoms, 16 k-points): 15 s (bands at 21 k-points) and 32 s (bands at 60 k-points) on 16 vCPUs (AMD EPYC).", "r²SCAN+SOC single point with band energies (68 atoms, 16 k-points, with a search for the band edges over many further k-points): 8.8 min on 16 vCPUs (Intel Xeon).", "Together these used 3.3 vCPU-hours.", "Of these, the runs added for a study of the band edges with spin–orbit coupling (methods run: r²SCAN, r²SCAN+SOC) used 2.7 vCPU-hours.", "A calculation may also rest on runs that weren't added for it."]}}